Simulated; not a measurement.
{"formula": "Cu2MgSiS4", "space_group": "I-42m", "property": "point defect", "of": {"defect": "F on S's site"}, "method": {"name": "HSE06 supercell at one k-point, with the atoms held where r²SCAN left them after a search in PBEsol, and corrected for its size", "program": "VASP 6.6.1, with our DFT code for the band gap and the permittivities, and pydefect 0.10.1 for the correction"}, "notes": ["Charges from +1 to −1 were calculated, in a supercell of 48 atoms whose images lie 9.9 Å apart. There, at one mean-value k-point, away from Γ, VASP relaxed eleven defect structures with PBEsol, and then, with r²SCAN, the best at each charge that the defect held. A relaxation stops, often at its first step in the second functional, once it is predicted to gain under 4 meV more in the first or 8 meV in the second, and that gain is counted. One that runs out of steps may have up to 50 meV left. The size correction (after Kumagai and Oba) uses a static permittivity of 8.2.", "Only the nearest neighbours are listed, so longer bonds may be left out.", "The remaining notes are on the crystal's structure and ground state.", "r²SCAN puts Cu's and Ag's filled d levels too high, so such a compound's gap is typically 0.6 to 1.1 eV too narrow, and can close."], "caution": "Some of these results are doubtful; see the notes after them.", "structure": {"cell": {"a": 5.391, "c": 10.228}, "sites": [["Cu", "4d", 0, 0.5, 0.25], ["Mg", "2a", 0, 0, 0], ["Si", "2b", 0, 0, 0.5], ["S", "8i", 0.2249, 0.2249, 0.3742]], "relaxed_in": "r²SCAN", "starting_structure": "a calculated one from the Open Quantum Materials Database"}, "values": {"host_band_gap_eV": 2.98, "stable_charges": [1, -1], "transition_levels": [{"charges": "+1/-1", "above_valence_band_eV": 1.73, "below_conduction_band_eV": 1.25}]}, "ground_state": {"method": "r²SCAN", "program": "our DFT code", "energy_above_hull_meV_per_atom": 3, "magnetic_order": "none"}, "notes_on_the_results": {"notes": ["VASP then ran HSE06 on four of the defect's structures and on the perfect cell, with the atoms held. Those are the states that were stable in r²SCAN or might become so, and the hybrid hasn't tested any other charge. The valence-band top is the perfect cell's highest level, moved by r²SCAN's step from its k-point to the true top, and the gap of 3.0 eV is HSE06's by our DFT code.", "As the Fermi level rises through the gap, the defect's charge goes from +1 to −1. (+1/−1) lies 1.73 eV above the valence-band top and 1.25 eV below the conduction-band bottom. It takes more than one electron at once (negative U), and there the charge 0 lies 0.68 eV higher.", "Counting from the valence-band top, the study from r²SCAN's energies, in the same gap, has (+1/−1) at 1.70 eV.", "At a charge of +1, it has 1 Si at 1.71 Å and 1 Mg at 2.10 Å, where S had 1 Si at 2.14 Å, 2 Cu at 2.30 Å and 1 Mg at 2.46 Å (of which 2 Cu are now 3.46 Å away), and lies 0.8 Å off the site. At a charge of −1, it has 1 Mg at 1.83 Å and 1 Cu at 2.18 Å, where S had 1 Si at 2.14 Å, 2 Cu at 2.30 Å and 1 Mg at 2.46 Å (of which 1 Cu is now 2.52 Å away and 1 Si is now 3.04 Å away), and lies 1.1 Å off the site, and one Cu atom has moved 1.0 Å off its site.", "HSE06 often makes so wide a gap too narrow, by a few tenths of an eV or, in the widest, by over 2 eV, so levels may lie further from one edge or both than is given, and one just inside the true gap may be missed."], "on_the_method": {"known_error": "Twenty donors' levels were 0.13 eV from measured ones on average, but the eight deeper than 0.1 eV were 0.3 off and the worst 1.2."}}, "run_times": {"this_property": ["Our DFT code, r²SCAN single point (8 atoms, 75 k-points): 7 s on 4 vCPUs (Intel Xeon).", "Our DFT code, HSE06 single point with band energies (8 atoms, 75 k-points, bands at 4 k-points): 22 s on 16 vCPUs (Intel Xeon).", "Our DFT code, r²SCAN single point with band energies (8 atoms, 147 k-points, bands at 4 k-points): 7 s on 4 vCPUs (Intel Xeon).", "Our DFT code, r²SCAN DFPT Γ-point phonons, permittivity and Born charges with their ground state (8 atoms, 5×5×5 k-mesh, further k-points of its own for the field's response): 21 s on 16 vCPUs (AMD EPYC).", "pydefect, finite-size charge corrections, 15 runs: 2 to 4 s each on 4 vCPUs, summing to 36 s.", "Its runs, timed or not, include those on the perfect crystal, and the semilocal search for the defect's structures."]}}